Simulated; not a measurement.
{"formula": "Al4SiC4", "space_group": "P6_3mc", "property": "vacancy", "of": {"defect": "Si vacancy", "charge": 0}, "method": {"name": "r²SCAN supercell, relaxed in a fixed cell", "program": "our DFT code", "known_error": "In 25 pure metals the vacancy's energy was 0.3 eV from the measured one on average and up to 1.1 eV off, and five vacancies other than O's in compounds with a gap were 0.2 to 1.1 eV too low; no alloy or metallic compound was checked, and of magnetic compounds only two oxides, whose O vacancies were 0.3 and 0.9 eV too high."}, "notes": ["It is in a supercell of 126 atoms that repeats every 8.7 Å.", "In the compound the chemical potential of Si is at most its element's, and wherever it is lower, the vacancy costs less by as much.", "Only the neutral defect was calculated, though in a crystal with a gap a charged one may cost less.", "The remaining notes are on the crystal's structure and ground state.", "The gap in r²SCAN is typically 20 to 30% too narrow, by our tests."], "caution": "Some of these results are doubtful; see the notes after them.", "structure": {"cell": {"a": 3.276, "c": 21.689}, "sites": [["Al", "2a", 0, 0, 0], ["Al", "2b", "1/3", "2/3", 0.0849], ["Al", "2b", "1/3", "2/3", 0.3035], ["Al", "2b", "1/3", "2/3", 0.8956], ["Si", "2a", 0, 0, 0.1858], ["C", "2a", 0, 0, 0.1], ["C", "2a", 0, 0, 0.3488], ["C", "2b", "1/3", "2/3", 0.2132], ["C", "2b", "1/3", "2/3", 0.9836]], "relaxed_in": "r²SCAN", "starting_structure": "a measured one from the Crystallography Open Database"}, "values": {"formation_energy_with_its_atom_put_in_its_element_eV": 6.75, "element_as": "Si (space group Fd-3m)", "change_of_net_moment_muB": 0.0, "is_lower_by_another_search": true}, "ground_state": {"method": "r²SCAN", "program": "our DFT code", "energy_above_hull_meV_per_atom": 51, "magnetic_order": "none"}, "notes_on_the_results": {"notes": ["With no atom moved, it would take 9.25 eV in a run without spin, and perhaps far less with spin.", "Relaxing moves the nearest atoms: 4 C by between 1.58 Å inwards and 0.46 Å outwards. The distances that shorten by 0.4 Å or more, to under 3.6 Å, are 2 C–C from 3.10 to 1.58 Å, 1 Al–C from 2.78 to 2.09 Å, 2 Al–C from 4.80 to 3.01 Å, 2 C–Si from 3.77 to 2.98 Å, 2 Al–C from 4.30 to 3.25 Å, 1 Al–C from 4.80 to 3.37 Å and 5 more, which may include new bonds. One further Al atom moves by 1.1 Å.", "The crystal's gap in r²SCAN is 1.47 eV, and the vacancy leaves 2.0 electrons in it, about 0.4 eV above the valence band.", "A learned potential (PET-OMat) gave DFT its first guess. It also pushed the atoms around this vacancy to look for other minima, and the lowest that it reached in that way led DFT to the form that counts. Such a search can miss a still lower one. Also relaxed: the same site from its first guess, 0.22 eV higher (its largest move is C's 0.37 Å).", "Our separate study of its charges, by VASP in the same functional, gave the neutral vacancy 6.36 eV against its element. So a lower form may have been missed here, though that study's supercell and single k-point may account for a few tenths of an eV.", "The remaining notes are on the crystal's structure and ground state.", "Learned potentials relaxed some other structures of this formula and put them higher, and DFT didn't calculate them, so one may still be lower."]}, "run_times": {"this_property": ["The learned potential PET-OMat, relaxations of a supercell with a vacancy (125 atoms, 1 defect position): 1.9 min on 16 vCPUs (AMD EPYC).", "Our DFT code, r²SCAN relaxation in a fixed cell, 6 runs (9 k-points): from 41 s (125 atoms, 6 steps) to 3.1 min (125 atoms, spin-polarised, 11 steps) on 16 vCPUs (AMD EPYC), summing to 10 min.", "Our DFT code, r²SCAN single point, 12 runs (125 atoms): from 29 s (9 k-points) to 78 s (9 k-points, spin-polarised) on 16 vCPUs (AMD EPYC), summing to 11 min.", "Our DFT code, r²SCAN single point, 2 runs (18 atoms): 14 s (63 k-points) and 18 s (84 k-points) on 4 vCPUs (AMD EPYC).", "Together these used 6.1 vCPU-hours.", "Its runs, timed or not, include those on the perfect crystal, but not any shared ones behind its element's energy."]}}